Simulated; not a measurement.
{"formula": "Pb4Cu(SO4)2(OH)6", "space_group": "P-1", "property": "lattice thermal conductivity", "of": {"temperature_K": 300}, "method": {"name": "the phonons' Boltzmann equation with three-phonon, four-phonon and isotope scattering but none by spins, and wave-like tunnelling between branches, on forces from r²SCAN", "program": "The DFT code, phono3py 4.13 and FourPhonon 1.3, with our own scripts for the force constants", "known_error": "In our tests near 300 K, some in PBEsol, crystals that were too anharmonic for this method or had imaginary modes came out at 0.3 to 4 times the measured value."}, "notes": ["The forces are those of the ferromagnetic state that was calculated, at 0 K. Heat that the spins carry is left out, and so is their scattering of phonons. That scattering would lower the lattice's part, above all where the spins are disordered. In our test at 300 K, MnF₂, MnO and MnTe, and NiO and Fe₂O₃ with a U, came out at 0.7 to 1.4 times their measured conductivities, but Cr₂O₃ at 3.4 times.", "An element's sites are numbered in the order in which the structure lists them.", "Wavevectors q are in the reciprocal axes of the conventional cell.", "The vibrations are calculated without spin–orbit coupling, which can shift them with such heavy atoms.", "The remaining notes are on the crystal's structure and ground state.", "r²SCAN can choose the wrong magnetic order, or give one to a crystal that really has none."], "caution": "Some of these results are doubtful; see the notes after them.", "values": {"conductivity_W_per_m_K": null}, "structure": {"cell": {"a": 5.816, "b": 7.984, "c": 7.993, "alpha": 112.09, "beta": 97.54, "gamma": 100.16}, "sites": [["Pb", "2i", 0.3699, 0.2549, 0.4885], ["Pb", "2i", 0.4424, 0.7288, 0.9538], ["Cu", "1a", 0, 0, 0], ["H", "2i", 0.157, 0.3432, 0.1953], ["H", "2i", 0.1809, 0.5898, 0.551], ["H", "2i", 0.2178, 0.919, 0.7504], ["S", "2i", 0.0606, 0.7366, 0.2779], ["O", "2i", 0.0836, 0.8085, 0.483], ["O", "2i", 0.1692, 0.5757, 0.2165], ["O", "2i", 0.1906, 0.8847, 0.2301], ["O", "2i", 0.1968, 0.317, 0.8104], ["O", "2i", 0.2102, 0.2312, 0.1861], ["O", "2i", 0.2751, 0.9565, 0.8821], ["O", "2i", 0.3227, 0.564, 0.6041]], "relaxed_in": "r²SCAN", "starting_structure": "a measured one from the Crystallography Open Database"}, "ground_state": {"method": "r²SCAN", "program": "dft", "energy_above_hull_meV_per_atom": 0, "magnetic_order": "ferromagnetic", "kind_of_order_is_decided_in_this_method": false}, "notes_on_the_results": {"notes": ["The conductivity isn't settled, since the calculation gives its phonons a mean width of 13.0% of their frequencies, which is too wide for the method, whose limit is 8%. That width may be the method's error, since the crystal has stiff bonds, with phonons up to 3729 cm⁻¹, and where such bonds swing, as in a molecular ion, this method can overstate four-phonon scattering. Without four-phonon scattering, whose calculated rates are unsure once they are so high, the mean width would be 4.8%. The fitted force constants give no imaginary phonon.", "The solution itself came to 0.93 W/(m K), as a mean over directions. That and the figures below may be far off, and count as no values. In our tests, crystals that were too anharmonic mostly came out at 0.4 to 0.9 times their measured conductivities, but CuI at 4 times. The force constants were fitted to the forces in 142 randomly displaced supercells, with Born charges found by perturbation theory with PBEsol+U, on the crystal as relaxed in that, with a U of 7 eV on Cu.", "By direction, the solution came to 0.96 W/(m K) along a, 0.86 along b and 0.94 along c, and its principal values are 0.80, 0.98 and 1.00. The lowest lies 35° from b.", "The heat capacity is 2.20 MJ/(m³ K). In displacements as large as classical thermal motion's, the cubic forces are 16% of the harmonic ones. The strongest bonds set that figure, which says little of a loosely held atom. Over all the modes, most of which carry little heat, the phonons' widths are on average 13.0% of their frequencies, and would be 4.8% without four-phonon scattering. Four-phonon collisions make 20% of the scattering of those that carry the heat.", "Half of the heat is carried by phonons below 31 cm⁻¹, and nine tenths below 117, in a spectrum that reaches 3729 and whose widest gap runs from 1151 to 3489. Half is carried by free paths of over 9.4 nm, in modes that hold 0.52% of the heat capacity. Half is carried by phonons that are faster than 1.5 km/s, and half by those that live longer than 5.2 ps. These medians follow whichever modes still carry the heat, so more scattering can raise them.", "By frequency, in steps of 50 cm⁻¹ from zero, the shares of the heat are 79, 9, 4, 1, 1 and 1%, with 4% above 300. By branch, counted from the lowest at each wavevector, the first 6 carry 24, 30, 23, 2, 2 and 1%, and the other 75 together 18%.", "These are the 8 modes with the largest shares of the heat on this mesh of 225 wavevectors, each with its number of equivalent wavevectors, its frequency, speed and lifetime, and their joint share: branch 3 at q = (0, 1/5, −1/5), ×2, 33 cm⁻¹, 3.0 km/s, 8.7 ps, 4.1%; branch 3 at q = (1/9, 0, 0), ×2, 20 cm⁻¹, 2.8 km/s, 14 ps, 4.0%; branch 2 at q = (0, 1/5, 0), ×2, 17 cm⁻¹, 1.8 km/s, 23 ps, 3.6%; branch 3 at q = (0, 0, 1/5), ×2, 32 cm⁻¹, 3.0 km/s, 6.9 ps, 3.3%; branch 2 at q = (1/9, 0, −1/5), ×2, 18 cm⁻¹, 1.8 km/s, 21 ps, 3.1%; branch 2 at q = (1/9, 0, 0), ×2, 13 cm⁻¹, 1.9 km/s, 19 ps, 2.4%; branch 3 at q = (1/9, 0, −1/5), ×2, 34 cm⁻¹, 3.0 km/s, 5.2 ps, 2.2%; branch 3 at q = (1/9, −1/5, 0), ×2, 31 cm⁻¹, 2.7 km/s, 6.1 ps, 2.1%. The modes nearest Γ also stand for the longer waves that the mesh misses, so their shares, and those of the lowest frequencies, depend on the mesh. The four-phonon rates are sampled at random, so the lifetime and share of a mode that is scattered mostly that way can be far off.", "It would be 15% higher without four-phonon scattering, the same with one isotope of each element, and the same by relaxation times. Tunnelling between modes gives 55% of it, or 0.51 W/(m K), which is left out of the shares of the heat above. Our own correction for the longest sound waves, which phono3py's mesh samples poorly, gives 9% of the conductivity. In grains of 100 nm, whose walls scatter every phonon, it is 0.87 W/(m K), or 94% as much. That includes 0.51 W/(m K) of tunnelling, which was calculated again with the walls' scattering added to the modes' widths. Of the heat in those grains, tunnelling aside, half is carried below 31 cm⁻¹ and nine tenths below 130, and the lowest three branches carry 73%. With tunnelling, the conductivity within such a grain is 0.91 W/(m K) along a, 0.82 along b and 0.88 along c. Tunnelling isn't calculated again for the mean values without four-phonon scattering and with one isotope of each element, but is held at 0.51 W/(m K).", "By the fitted force constants, the lowest optical mode at Γ is 48 cm⁻¹, moving the atoms mostly along a, with 73% of its kinetic energy on Pb (59% on Pb1 and 14% on Pb2) and 19% on O; and the lowest mode of the waves that double the cell, at q = (0, 1/2, 0), is 23 cm⁻¹, moving the atoms mostly along a, with 72% of its kinetic energy on Pb (52% on Pb2 and 19% on Pb1) and 17% on O. Under 40 cm⁻¹ the fit can be off by tens of cm⁻¹, and can hide a weak instability. A mode can be low because its atoms are heavy, so these shares needn't show which atom is held most loosely.", "At 300 K its phonons are strongly damped. Heat then also shifts their frequencies, which is left out, and can change the value by a third or more. The widths and the four-phonon share may be too high, and the conductivity too low, since the crystal has stiff bonds, with phonons up to 3729 cm⁻¹, and where such bonds swing, as in a molecular ion, this method can overstate four-phonon scattering. Hydrogen's zero-point motion is large, and its effect on the force constants is left out. In our test, r²SCAN gave LiH 1.5 times its measured conductivity, and NaH 3 times a pressed pellet's.", "A separate calculation of its harmonic spectrum, by frozen waves, found no imaginary mode at its own wavevectors.", "The remaining notes are on the crystal's structure and ground state.", "The magnetic order is undecided, since the lowest states are too close to rank with confidence.", "Without a U, the gap in r²SCAN of a compound with moments on an open d shell can be several times too narrow."]}, "run_times": {"this_property": ["Drawing of randomly displaced supercells: 5 s on 4 vCPUs (AMD EPYC).", "r²SCAN single point, 146 runs (spin-polarised): from 7 s (81 atoms, 4 k-points) to 72 s (135 atoms, 2×2×2 k-mesh) on 16 vCPUs (AMD EPYC), summing to 65 min.", "PBEsol+U single point, 2 runs (27 atoms, 36 k-points, spin-polarised): 9 s each on 16 vCPUs (AMD EPYC).", "PBEsol+U search for the lowest filling of the orbitals (27 atoms, 12 k-points, spin-polarised, light settings): 18 s on 4 vCPUs (AMD EPYC).", "PBEsol+U relaxation, 2 runs (27 atoms, spin-polarised): 40 s (36 k-points, 12 steps) and 41 s (140 k-points, 2 steps) on 16 vCPUs (AMD EPYC).", "PBEsol+U single point with band energies, 2 runs (27 atoms, 140 k-points, spin-polarised): 37 s (bands at 46 k-points) and 45 s (bands at 152 k-points) on 16 vCPUs (AMD EPYC).", "PBEsol+U DFPT permittivity and Born charges with their ground state (27 atoms, 48 k-points, further k-points of its own for the field's response, spin-polarised): 62 s on 16 vCPUs (AMD EPYC).", "phono3py and FourPhonon, phonon Boltzmann transport with three-phonon scattering and randomly sampled four-phonon processes, after a fit of force constants to given forces (27 atoms, 225 three-phonon q-points): 23 min on 16 vCPUs (AMD EPYC).", "Together these used 25 vCPU-hours."]}}